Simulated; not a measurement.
{"title": "HF replacing OH on (*O)₂SiF(OH), on amorphous SiO₂ with 4.1 OH per nm², at site 2", "sort": "exchange of an end group", "process": "chemical etching, by neutral molecules or atoms in a vacuum, with no ions, light or solvent", "equation": "(*O)₂SiF(OH) + HF(g) → (*O)₂SiF₂ + H₂O(g)", "notation": "A star marks an atom that is bound to the rest of the solid, a dot a dangling bond, and (g) one molecule or atom in the gas.", "surface": "amorphous SiO₂ with 4.1 OH per nm². On the reacting Si atom, F took the place of OH. The values are those of this slab's site 2 alone, and a glass's other sites can differ widely, even with the same formula.", "molecules": ["HF, hydrogen fluoride"], "series": [{"series": "A molecule breaks one of a surface atom's bonds (the proton's relay: none; the surface: amorphous SiO₂ with 4.1 OH per nm²; the site: 2; the bond: to OH; the atom's end groups: F(OH); the atom's bonds to the solid: 2)", "what_changes": "the etchant", "here": "HF"}, {"series": "A molecule breaks one of a surface atom's bonds (the etchant: HF; the surface: amorphous SiO₂ with 4.1 OH per nm²; the site: 2; the bond: to OH; the atom's end groups: F(OH); the atom's bonds to the solid: 2)", "what_changes": "the proton's relay", "here": "none"}, {"series": "A molecule breaks one of a surface atom's bonds (the etchant: HF; the proton's relay: none; the surface: amorphous SiO₂ with 4.1 OH per nm²; the site: 2; the atom's bonds to the solid: 2; the kind of bond: an end group's)", "what_changes": "the atom's end groups", "here": "F(OH), bond to OH"}, {"series": "A molecule breaks one of a surface atom's bonds (the etchant: HF; the proton's relay: none; the atom's end groups: F(OH); the atom's bonds to the solid: 2; the kind of bond: an end group's)", "what_changes": "the surface and its site", "here": "amorphous SiO₂ with 4.1 OH per nm²; site 2; (*O)₂SiF(OH); bond to OH"}], "method": {"slab": "The slab was cut from a glass that the learned potential PET-MAD-S 1.6 quenched from the melt, and that r²SCAN+rVV10 relaxed to zero stress. Its lower part is held, and the cut bonds there are capped with H or OH. That potential chose which silanols to condense, and annealed the top, and r²SCAN+rVV10 then chose among several forms. For this record DFT relaxed all but the 34 held atoms of the slab's 100 (Si₂₉H₁₁O₅₉F), in a periodic cell of 12.05 by 12.04 Å at 91° (1.45 nm²) that is 25 Å high.", "dft": "Plane-wave PAW DFT, with a cutoff of 570 eV (around which the plane waves fade out), the Γ point alone, Gaussian smearing of 0.01 eV and a dipole correction. Each gas is one molecule in a box, at the same cutoff. Structures were converged on r²SCAN+rVV10's own forces, to 0.03 eV/Å unless a doubt says otherwise, by our optimiser, in which a learned potential only chooses the next point. Each energy is then a single point with a search for lower electronic states, magnetic ones included. The values in HSE06-D3(BJ), rev-vdW-DF2, RPBE and ωB97M-V are such single points on r²SCAN+rVV10's structures, and not those methods' own minima or saddles. RPBE has no dispersion term, so can put a state that dispersion binds, as it does a large adsorbed molecule, far too high.", "search": "Paths were searched with the potential PET-MAD (PET-MAD-S 1.6, learned from r²SCAN without spin), with D3(BJ) added. From 1 choice of reacting atoms it relaxed 192 poses with the bonds half made, tried to climb from 22 of them to saddles, and drove the bonds from 16 other starts, and found 14 paths, repeats included. 6 of the lowest paths were then tried in DFT. The record gives one that runs downhill from the gas if there is one, and otherwise the lowest, preferring those without side reactions. Each saddle has a negative curvature in DFT, and was followed down on both sides. A lower path, or another reaction altogether, may exist. Any barrier between the gas and the path's start wasn't searched for in DFT. Beside those counts, a second search from 34 new starts, with another learned potential, offered DFT one further path. The path that is given came from it. The lowest product was also sought by a second search, from new starts. DFT also relaxed an adsorbed form that an earlier search had met on this surface, for this step or another. That gave the adsorbed complex.", "clusters": "A value “on a cluster” is the slab's in ωB97M-V, plus the named method's less ωB97M-V's on H4F2O3Si, which is cut from each structure around the reacting atoms, with H on its 2 cut bonds. A gas is its own cluster. Those runs are the DFT code's, all-electron and scalar-relativistic, with the functionals in x2c-TZVPPall with added diffuse functions, and with no counterpoise correction. CCSD(T) is on restricted Hartree–Fock orbitals, with a frozen core and frozen natural orbitals, in x2c-TZVPPall, and MP2 adds the step to x2c-QZVPPall with diffuse functions, without extrapolating. Whatever the cluster leaves out, such as most of a molecule's binding by dispersion, stays the hybrid's. As a test of the cut, the change from r²SCAN+rVV10 to ωB97M-V in the barrier differs by 0.04 eV between cluster and slab, or 4% of that value.", "zero_point_terms": "They are harmonic, from the vibrations of 8 atoms at and around the reacting bonds, with all the others held.", "warnings": "The optimiser's points go through the program's interface for dynamics, which can warn of a trajectory's energy whenever the search jumps to an unrelated structure. A real change of electronic state at a given structure shows against its single point, and is then listed as a doubt."}, "known_errors": ["Where 17 saddles from the same search were set against experiments, mostly for small molecules on silicon and metals, r²SCAN+rVV10's energy from the gas was off by 0.38 eV on average (70% of their mean size), and too low in 16. Against seven measured activation energies of eliminations from silanes, halodisilanes and germanes in the gas, r²SCAN+rVV10 with zero-point terms was off by 0.18 eV on average (8%), and missed our mark on the changes between like reactions (0.28 eV off, or about 100% of their mean size). On those molecules ωB97M-V (7%) and CCSD(T) (5%) met our marks. The highest step of one atom's removal didn't predict the measured activation energies of eight whole etches of Si and SiO₂, and missed our mark. Three of those, all by halogens or their atoms, had a stage for which no path to a stable product was found, and the other five were off by 0.8 eV on average (about 80%).", "In a random 44 steps with a whole barrier, a harder search from another seed moved that by a mean 0.04 eV (3%), and lowered no highest saddle by over 0.05 eV, but in two it found only a barrier 0.3 or 0.5 eV (5 or 48%) higher. Of eight with a partial or stray path, it lowered one by 1.05 eV (75% of those barriers' mean). Of 11 with no barrier, it gave a saddle in one. ", "Energies are electronic ones, extrapolated to no smearing, with no zero-point, thermal or entropy terms and no spin–orbit coupling. They hold for this slab and coverage, and the slab's size wasn't varied for this case."], "doubts": ["This is one patch of 1.5 nm² of one glass, whose sites differ from each other and from other patches'. It has strained small rings, and hollows about 5 Å deep."], "reacting_bonds": {"mechanism_searched": "The reacting Si atom gains F, and the O atom from which it parts gains H.", "site_and_mechanism": "directly", "bonds_to_form": ["Si72–F101", "O94–H102"], "bonds_to_break": ["F101–H102", "Si72–O94"]}, "outcome": "Two saddles were found on the path.", "values": [{"quantity": "barrier", "definition": "The energy of saddle 1 less that of the adsorbed complex. It's the path's largest rise from a minimum to a later saddle. The path itself starts 0.37 eV above the latter, and no barrier between those two was calculated.", "eV": {"r²SCAN+rVV10": 1.16, "CCSD(T) on a cluster": 1.35, "HSE06-D3(BJ)": 1.18, "rev-vdW-DF2": 1.08, "RPBE": 1.1, "ωB97M-V": 1.23}, "agreement": "The slab's 4 methods with dispersion span 0.15 eV, or 13% of r²SCAN+rVV10's value.", "zero_point_term_to_add_eV": {"r²SCAN+rVV10": -0.07}}, {"quantity": "saddle's energy from the gas", "definition": "The energy of saddle 1 less that of the reactants apart. It's negative where the saddle lies below the gas's level.", "eV": {"r²SCAN+rVV10": 0.37, "CCSD(T) on a cluster": 0.65, "HSE06-D3(BJ)": 0.52, "rev-vdW-DF2": 0.4, "RPBE": 0.81, "ωB97M-V": 0.51}, "agreement": "The slab's 4 methods with dispersion agree on the sign, and span 0.15 eV, or 41% of r²SCAN+rVV10's value. RPBE, without dispersion, has the same sign as r²SCAN+rVV10.", "zero_point_term_to_add_eV": {"r²SCAN+rVV10": 0.01}}, {"quantity": "reverse barrier", "definition": "The energy of saddle 1 less that of intermediate 1. It's the largest such rise on the way back from the path's end. Each method takes its own largest such value, among the sound states that it calculated, so in CCSD(T) on a cluster and RPBE it's from the path's end to saddle 1.", "eV": {"r²SCAN+rVV10": 1.09, "CCSD(T) on a cluster": 1.24, "HSE06-D3(BJ)": 1.04, "rev-vdW-DF2": 0.93, "RPBE": 0.91, "ωB97M-V": 1.16}, "agreement": "The slab's 4 methods with dispersion span 0.23 eV, or 21% of r²SCAN+rVV10's value.", "zero_point_term_to_add_eV": {"r²SCAN+rVV10": -0.12}}, {"quantity": "adsorption energy", "definition": "The energy of the adsorbed complex less that of the reactants apart. It's negative where the gas binds, before it reacts. Only places near the reacting sites were searched.", "eV": {"r²SCAN+rVV10": -0.79, "CCSD(T) on a cluster": -0.7, "HSE06-D3(BJ)": -0.66, "rev-vdW-DF2": -0.68, "RPBE": -0.29, "ωB97M-V": -0.72}, "agreement": "The slab's 4 methods with dispersion agree on the sign, and span 0.13 eV, or 16% of r²SCAN+rVV10's value. RPBE, without dispersion, has the same sign as r²SCAN+rVV10.", "zero_point_term_to_add_eV": {"r²SCAN+rVV10": 0.08}}, {"quantity": "reaction energy", "definition": "The energy of the products apart less that of the reactants apart. It's negative where the step releases energy. The surface after was relaxed from this path's end, and may not be in its lowest form.", "eV": {"r²SCAN+rVV10": -0.29, "CCSD(T) on a cluster": -0.28, "HSE06-D3(BJ)": -0.16, "rev-vdW-DF2": -0.2, "RPBE": -0.17, "ωB97M-V": -0.26}, "agreement": "The slab's 4 methods with dispersion agree on the sign, and span 0.13 eV, or 45% of r²SCAN+rVV10's value. RPBE, without dispersion, has the same sign as r²SCAN+rVV10.", "zero_point_term_to_add_eV": {"r²SCAN+rVV10": 0.01}}, {"quantity": "reaction energy before anything leaves", "definition": "The energy of the path's end less that of the reactants apart.", "eV": {"r²SCAN+rVV10": -0.63, "CCSD(T) on a cluster": -0.59, "HSE06-D3(BJ)": -0.45, "rev-vdW-DF2": -0.46, "RPBE": -0.1, "ωB97M-V": -0.58}, "agreement": "The slab's 4 methods with dispersion agree on the sign, and span 0.18 eV, or 29% of r²SCAN+rVV10's value. RPBE, without dispersion, has the same sign as r²SCAN+rVV10.", "zero_point_term_to_add_eV": {"r²SCAN+rVV10": 0.08}}, {"quantity": "desorption energy of what leaves", "definition": "The energy of the products apart less that of the path's end. It includes the surface's relaxation afterwards, and no barrier to it was searched for.", "eV": {"r²SCAN+rVV10": 0.34, "CCSD(T) on a cluster": 0.31, "HSE06-D3(BJ)": 0.29, "rev-vdW-DF2": 0.26, "RPBE": -0.07, "ωB97M-V": 0.32}, "agreement": "The slab's 4 methods with dispersion agree on the sign, and span 0.08 eV, or 24% of r²SCAN+rVV10's value. RPBE, without dispersion, has the opposite sign to r²SCAN+rVV10.", "zero_point_term_to_add_eV": {"r²SCAN+rVV10": -0.07}}], "rate_constants": {"about": "log₁₀ of rates in s⁻¹ over one saddle at one site, by harmonic transition-state theory. Each takes its method's energies, and r²SCAN+rVV10's quantum vibrations of the atoms that the zero-point terms cover, with those under 50 cm⁻¹ raised to that. The spread is that of the methods with dispersion. It isn't the whole error, since tunnelling, other paths, anharmonic motion and the other atoms' entropy are left out. None is given where a barrier is too low for the theory, or from a molecule that the method binds by under 3kT. They haven't been checked against measurements, and aren't rates of growth or etching.", "tables": [{"of": "From the gas over saddle 1. It's for a free site and an ideal gas at 1 Torr, and holds while adsorbed molecules mostly desorb again. None is given where they would mostly fill the site.", "rates": [{"celsius": 250, "log10_per_second": {"r²SCAN+rVV10": -1.1, "CCSD(T) on a cluster": -3.8, "HSE06-D3(BJ)": -2.6, "rev-vdW-DF2": -1.4, "RPBE": -5.4, "ωB97M-V": -2.5}, "spread_in_decades": 2.7}, {"celsius": 600, "log10_per_second": {"r²SCAN+rVV10": 0.3, "CCSD(T) on a cluster": -1.3, "HSE06-D3(BJ)": -0.6, "rev-vdW-DF2": 0.1, "RPBE": -2.3, "ωB97M-V": -0.6}, "spread_in_decades": 1.6}]}, {"of": "From the adsorbed complex over saddle 1. The molecule can desorb instead, so this doesn't rank gases by how readily they react.", "rates": [{"celsius": 25, "log10_per_second": {"r²SCAN+rVV10": -6.3, "CCSD(T) on a cluster": -9.5, "HSE06-D3(BJ)": -6.7, "rev-vdW-DF2": -5.0, "RPBE": -5.3, "ωB97M-V": -7.5}, "spread_in_decades": 4.5}, {"celsius": 250, "log10_per_second": {"r²SCAN+rVV10": 1.6, "CCSD(T) on a cluster": -0.3, "HSE06-D3(BJ)": 1.3, "rev-vdW-DF2": 2.3, "RPBE": 2.1, "ωB97M-V": 0.8}, "spread_in_decades": 2.6}, {"celsius": 600, "log10_per_second": {"r²SCAN+rVV10": 5.7, "CCSD(T) on a cluster": 4.6, "HSE06-D3(BJ)": 5.5, "rev-vdW-DF2": 6.1, "RPBE": null, "ωB97M-V": 5.3}, "spread_in_decades": 1.5}]}, {"of": "Backwards from intermediate 1 over saddle 1. The molecule can desorb instead, so this doesn't rank gases by how readily they react.", "rates": [{"celsius": 25, "log10_per_second": {"r²SCAN+rVV10": -3.9, "CCSD(T) on a cluster": -6.3, "HSE06-D3(BJ)": -3.1, "rev-vdW-DF2": -1.3, "RPBE": null, "ωB97M-V": -5.2}, "spread_in_decades": 5.0}, {"celsius": 250, "log10_per_second": {"r²SCAN+rVV10": 3.2, "CCSD(T) on a cluster": 1.8, "HSE06-D3(BJ)": 3.6, "rev-vdW-DF2": 4.7, "RPBE": null, "ωB97M-V": 2.4}, "spread_in_decades": 2.9}, {"celsius": 600, "log10_per_second": {"r²SCAN+rVV10": 6.9, "CCSD(T) on a cluster": null, "HSE06-D3(BJ)": 7.1, "rev-vdW-DF2": null, "RPBE": null, "ωB97M-V": 6.4}}]}]}, "notes": ["The path was built on another form of the surface, to which the potential relaxed it. In DFT that lies 0.04 eV below the prepared one, whose place it takes as the reference.", "Where two minima follow each other on the path, the saddle between them wasn't located. They can differ in conformation or in bonding.", "A separate search over sites and conformers found no product of this equation alone that lies more than 0.05 eV below this path's."], "states": {"about": "All of these are r²SCAN+rVV10's, unless a key names another method. An atom's number is its place in the cell, and a bonded neighbour is any atom within about 1.3 times the sum of the covalent radii, which at a saddle can be a mere contact. Energies count from the surface before the step, with any arriving gas far away. An imaginary wavenumber is from DFT's curvature along a direction that the optimiser's model gave, so its size is a lower limit. Stiff vibrations are the harmonic ones above 1300 cm⁻¹, of the atoms around the reacting bonds alone. A slab's gap and edges are those of the whole thin slab at its k-points, surface states and underside included, so they aren't the material's own. Where a molecule has no bound empty level, its LUMO is a state of its box. The dipole is the whole cell's, and is positive where its positive end is on top.", "in_order": [{"state": "the surface before the step", "is": "a minimum", "lengths_Å": {"Si72–O94": 1.59}, "stiff_vibrations_per_cm": [3563], "bonded_neighbours_Å": {"Si72": "F100 1.59, O94 1.59, O70 1.61, O60 1.63", "O94": "H95 0.97, Si72 1.59"}, "bader_charges_e": {"Si72": 3.36, "O94": -1.49}, "gap_eV": {"r²SCAN+rVV10": 6.39, "HSE06-D3(BJ)": 7.5}, "band_edges_from_the_vacuum_eV": {"r²SCAN+rVV10": {"highest_filled": -8.2, "lowest_empty": -1.81}, "HSE06-D3(BJ)": {"highest_filled": -9.12, "lowest_empty": -1.62}}, "dipole_e_Å": -0.41}, {"state": "the arriving gas", "is": "a molecule of HF", "lengths_Å": {"F101–H102": 0.92}, "stiff_vibrations_per_cm": [4095], "bonded_neighbours_Å": {"F101": "H102 0.92", "H102": "F101 0.92"}, "bader_charges_e": {"F101": -0.72, "H102": 0.72}, "homo_lumo_gap_eV": {"r²SCAN+rVV10": 9.73, "HSE06-D3(BJ)": 10.74}}, {"state": "the adsorbed complex", "is": "a minimum off the path, the lowest that was found with the gas whole, which may lie at another site", "energy_eV": -0.79, "lengths_Å": {"F101–H102": 0.96, "H102–O90": 1.59, "F101–H95": 1.77}, "stiff_vibrations_per_cm": [3240, 3632], "bonded_neighbours_Å": {"O90": "H91 0.97, Si69 1.65", "H95": "O94 0.97", "F101": "H102 0.96", "H102": "F101 0.96"}, "bader_charges_e": {"O90": -1.44, "H95": 0.67, "F101": -0.78, "H102": 0.75, "sum over the atoms from the gas": -0.04}, "gap_eV": {"r²SCAN+rVV10": 6.35, "HSE06-D3(BJ)": 7.48}, "dipole_e_Å": -0.59}, {"state": "the path's start", "is": "a minimum", "energy_eV": -0.42, "lengths_Å": {"Si72–F101": 3.32, "O94–H102": 1.72, "F101–H102": 0.94, "Si72–O94": 1.62}}, {"state": "saddle 1", "is": "a saddle", "energy_eV": 0.37, "lengths_Å": {"Si72–F101": 1.99, "O94–H102": 1.17, "F101–H102": 1.19, "Si72–O94": 1.7}, "angles_deg": {"H102–F101–Si72": 72, "O94–Si72–F101": 71, "F101–H102–O94": 131, "Si72–O94–H102": 85}, "imaginary_wavenumber_per_cm": 763, "stiff_vibrations_per_cm": [1986, 3165], "bonded_neighbours_Å": {"Si72": "F100 1.60, F101 1.99, O60 1.63, O70 1.65, O94 1.70", "O94": "H95 0.99, H102 1.17, Si72 1.70", "F101": "H102 1.19, Si72 1.99", "H102": "O94 1.17, F101 1.19"}, "bader_charges_e": {"Si72": 3.36, "O94": -1.43, "F101": -0.79, "H102": 0.68}, "gap_eV": {"r²SCAN+rVV10": 6.42, "HSE06-D3(BJ)": 7.54}, "dipole_e_Å": -0.51}, {"state": "intermediate 1", "is": "a minimum", "energy_eV": -0.72, "lengths_Å": {"Si72–F101": 1.61, "O94–H102": 0.96, "F101–H102": 2.35, "Si72–O94": 2.06}, "stiff_vibrations_per_cm": [1674, 3479, 3831], "bonded_neighbours_Å": {"Si72": "F101 1.61, F100 1.64, O60 1.62, O70 1.63, O94 2.06", "O94": "H102 0.96, H95 0.98, Si72 2.06", "F101": "Si72 1.61", "H102": "O94 0.96"}, "bader_charges_e": {"Si72": 3.38, "O94": -1.25, "F101": -0.86, "H102": 0.61}, "gap_eV": {"r²SCAN+rVV10": 6.41, "HSE06-D3(BJ)": 7.52}, "dipole_e_Å": -0.52}, {"state": "intermediate 2", "is": "a minimum", "energy_eV": -0.7, "lengths_Å": {"Si72–F101": 1.61, "O94–H102": 0.96, "F101–H102": 2.3, "Si72–O94": 2.18}}, {"state": "saddle 2", "is": "a saddle", "energy_eV": -0.62, "lengths_Å": {"Si72–F101": 1.58, "O94–H102": 0.96, "F101–H102": 2.87, "Si72–O94": 3.47}, "angles_deg": {"H102–F101–Si72": 118, "O94–Si72–F101": 52, "F101–H102–O94": 76, "Si72–O94–H102": 108}, "imaginary_wavenumber_per_cm": 38, "stiff_vibrations_per_cm": [1652, 3680, 3869], "bonded_neighbours_Å": {"Si72": "F101 1.58, F100 1.59, O60 1.59, O70 1.61", "O94": "H102 0.96, H95 0.97", "F101": "Si72 1.58", "H102": "O94 0.96"}, "bader_charges_e": {"Si72": 3.38, "O94": -1.18, "F101": -0.86, "H102": 0.56}, "gap_eV": {"r²SCAN+rVV10": 5.56, "HSE06-D3(BJ)": 6.75}, "dipole_e_Å": -0.4}, {"state": "the path's end", "is": "a minimum", "energy_eV": -0.63, "lengths_Å": {"Si72–F101": 1.57, "O94–H102": 0.96, "F101–H102": 3.54, "Si72–O94": 3.93}, "stiff_vibrations_per_cm": [1650, 3721, 3867], "bonded_neighbours_Å": {"Si72": "F101 1.57, F100 1.58, O60 1.59, O70 1.61", "O94": "H102 0.96, H95 0.97", "F101": "Si72 1.57", "H102": "O94 0.96"}, "bader_charges_e": {"Si72": 3.38, "O94": -1.16, "F101": -0.86, "H102": 0.57}, "gap_eV": {"r²SCAN+rVV10": 5.6, "HSE06-D3(BJ)": 6.8}, "dipole_e_Å": -0.38}, {"state": "the surface after the step", "is": "a minimum", "lengths_Å": {"Si72–F101": 1.58}, "bonded_neighbours_Å": {"Si72": "F101 1.58, F100 1.58, O60 1.59, O70 1.61", "F101": "Si72 1.58"}, "bader_charges_e": {"Si72": 3.38, "F101": -0.86}, "gap_eV": {"r²SCAN+rVV10": 6.34, "HSE06-D3(BJ)": 7.45}, "band_edges_from_the_vacuum_eV": {"r²SCAN+rVV10": {"highest_filled": -8.3, "lowest_empty": -1.96}, "HSE06-D3(BJ)": {"highest_filled": -9.23, "lowest_empty": -1.77}}, "dipole_e_Å": -0.55}, {"state": "the leaving gas", "is": "a molecule of H₂O", "lengths_Å": {"O94–H102": 0.96}, "stiff_vibrations_per_cm": [1643, 3812, 3914], "bonded_neighbours_Å": {"O94": "H102 0.96, H95 0.96", "H102": "O94 0.96"}, "bader_charges_e": {"O94": -1.14, "H102": 0.57}, "homo_lumo_gap_eV": {"r²SCAN+rVV10": 7.22, "HSE06-D3(BJ)": 7.97}}]}, "structures": {"about": "Positions in Å of the reacting groups and the atoms that hold them, with the vacuum along +z. The minima and saddles are r²SCAN+rVV10's. The slab is periodic in its plane, so two bonded atoms may be printed a cell apart.", "the path's start": "O60 7.96 6.04 13.11; O70 9.71 7.14 14.77; Si72 8.31 6.37 14.65; O94 7.12 7.16 15.43; H95 6.98 8.11 15.28; F100 8.47 4.99 15.40; F101 5.76 5.11 16.35; H102 6.10 5.96 16.12", "saddle 1": "O60 7.96 6.04 13.14; O70 9.62 7.12 14.76; Si72 8.13 6.41 14.72; O94 7.25 7.69 15.42; H95 7.25 8.66 15.17; F100 8.45 5.18 15.69; F101 6.25 5.83 14.99; H102 6.32 6.98 15.31", "saddle 2": "O60 7.95 5.94 13.04; O70 9.71 6.73 14.92; Si72 8.62 5.64 14.46; O94 5.99 7.76 15.26; H95 6.38 8.65 15.22; F100 9.39 4.26 14.41; F101 7.53 5.45 15.58; H102 5.78 7.63 16.19", "the path's end": "O60 7.96 5.94 13.03; O70 9.71 6.73 14.91; Si72 8.61 5.65 14.46; O94 5.41 7.80 15.18; H95 6.03 8.54 15.22; F100 9.36 4.25 14.44; F101 7.49 5.54 15.55; H102 4.88 7.89 15.98"}, "run_times": ["r²SCAN+rVV10 relaxation, with the learned potential PET-MAD choosing the steps, 14 runs (99 to 102 atoms): 34 to 436 s each on 16 vCPUs (AMD EPYC, AMD EPYC 9755, Intel Xeon, Intel Xeon 6975P-C).", "r²SCAN+rVV10 single point, with a search for lower electronic states, 20 runs (99 to 102 atoms): 43 to 207 s each on 16 vCPUs (AMD EPYC, AMD EPYC 9755, Intel Xeon).", "search for the step's paths with the learned potential PET-MAD and D3(BJ) (102 atoms): 3,290 s on 16 vCPUs (Intel Xeon).", "starts for a second search with the learned potential PET-MAD and D3(BJ) (102 atoms): 361 s on 8 vCPUs (AMD EPYC).", "searches for saddles and their ends with a learned potential, and not DFT (102 atoms): 28 s on one shared H100.", "single points on a second search's paths with the learned potential PET-MAD and D3(BJ) (102 atoms): 109 s on 4 vCPUs (Intel Xeon).", "r²SCAN+rVV10 relaxation of a molecule in the DFT code, with the learned potential PET-MAD choosing the steps, 2 runs (2 to 3 atoms): 11 to 28 s each on 8 vCPUs (AMD EPYC, AMD EPYC 9755).", "r²SCAN+rVV10 single point of a molecule in the DFT code, with a search for lower electronic states, 2 runs (2 to 3 atoms): 17 to 35 s each on 8 vCPUs (AMD EPYC, AMD EPYC 9755).", "r²SCAN+rVV10 search for saddles and their ends in the DFT code, with the learned potential PET-MAD choosing the steps (102 atoms): 4,200 s on 16 vCPUs (Intel Xeon).", "search for the lowest product with the learned potential PET-MAD and D3(BJ) (102 atoms): 643 s on 16 vCPUs (AMD EPYC).", "first guesses at the step's saddles with the learned potential PET-MAD and D3(BJ) (102 atoms): 500 s on 16 vCPUs (AMD EPYC).", "relaxations with a learned potential, and not DFT (99 atoms): 49 s on one shared H100.", "checks of the proposed structures with the learned potential PET-MAD and D3(BJ) (102 atoms): 107 s on 8 vCPUs (AMD EPYC).", "rev-vdW-DF2 single point of a molecule in the DFT code, with a search for lower electronic states, 2 runs (2 to 3 atoms): 9 to 22 s each on 8 vCPUs (AMD EPYC, AMD EPYC 9755).", "RPBE single point of a molecule in the DFT code, with a search for lower electronic states, 2 runs (2 to 3 atoms): 6 to 9 s each on 8 vCPUs (AMD EPYC, AMD EPYC 9755).", "HSE06-D3(BJ) single point of a molecule in the DFT code, with a search for lower electronic states, 2 runs (2 to 3 atoms): 12 to 22 s each on 8 vCPUs (AMD EPYC, AMD EPYC 9755).", "ωB97M-V single point of a molecule in the DFT code, with a search for lower electronic states, 2 runs (2 to 3 atoms): 30 to 68 s each on 8 vCPUs (AMD EPYC, AMD EPYC 9755).", "rev-vdW-DF2 single point, with a search for lower electronic states, 2 runs (100 to 102 atoms): 40 to 65 s each on 16 vCPUs (Intel Xeon, Intel Xeon 6975P-C).", "RPBE single point, with a search for lower electronic states, 2 runs (100 to 102 atoms): 33 to 45 s each on 16 vCPUs (Intel Xeon, Intel Xeon 6975P-C).", "HSE06-D3(BJ) single point, with a search for lower electronic states (100 atoms): 319 s on 16 vCPUs (Intel Xeon).", "ωB97M-V single point, with a search for lower electronic states (100 atoms): 882 s on 16 vCPUs (Intel Xeon).", "rev-vdW-DF2 single points on 5 structures in the DFT code, with a search for lower electronic states (102 atoms): 294 s on 16 vCPUs (AMD EPYC 9755).", "RPBE single points on 5 structures in the DFT code, with a search for lower electronic states (102 atoms): 213 s on 16 vCPUs (AMD EPYC 9755).", "HSE06-D3(BJ) single points on 5 structures in the DFT code, with a search for lower electronic states (102 atoms): 64 s on one H100.", "ωB97M-V single points on 5 structures in the DFT code, with a search for lower electronic states (102 atoms): 115 s on one H100.", "r²SCAN+rVV10 force constants by finite differences in the DFT code, 7 runs (99 to 102 atoms): 268 to 1,994 s each on 16 vCPUs (AMD EPYC, AMD EPYC 9755, Intel Xeon).", "r²SCAN+rVV10 force constants by finite differences in the DFT code, 2 runs (2 to 3 atoms): 25 to 96 s each on 8 vCPUs (AMD EPYC, AMD EPYC 9755).", "HSE06-D3(BJ) single point, with a search for lower electronic states (102 atoms): 15 s on one H100.", "ωB97M-V single point, with a search for lower electronic states (102 atoms): 31 s on one H100.", "single points of a molecule or a capped cluster in HSE06-D3(BJ), ωB97M-V, r²SCAN+rVV10, in a triple-zeta basis, in the DFT code, 9 runs (2 to 10 atoms): 3 to 19 s each on 8 vCPUs (AMD EPYC, AMD EPYC 9755, Intel Xeon).", "CCSD(T) of a molecule or a capped cluster in a triple-zeta basis, with MP2 in a quadruple-zeta one, in the DFT code, 4 runs (2 to 8 atoms): 4 to 35 s each on 8 vCPUs (AMD EPYC, Intel Xeon).", "CCSD(T) of a molecule or a capped cluster in a triple-zeta basis, with MP2 in a quadruple-zeta one, in the DFT code, 5 runs (10 atoms): 30 to 64 s each on 16 vCPUs (AMD EPYC, AMD EPYC 9755, Intel Xeon)."]}